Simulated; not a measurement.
{"material": "MgRh on Si(001)", "family": "metallic compounds on silicon and germanium", "design": {"semiconductor": "Si", "face": "(001)", "contact": "MgRh"}, "name": "MgRh on Si(001)", "semiconductor": "Si", "semiconductor_face": "(001)", "contact": "MgRh", "contact_structure": "relaxed from COD 1539836", "contact_space_group": "Pm-3m", "spin": "none, so any magnetic order is left out", "terminating_element": null, "segregated_element": null, "method": "Periodic cells of alternating semiconductor and contact, each with two interfaces and its own orientation of the contact, which takes the strain. The learned potential PET-MAD chose each cell's endings and arrangement. Our DFT code then relaxed all but the semiconductor's middle in r²SCAN (PAW, 480 eV). A barrier joins r²SCAN's Fermi level to the bulk's HSE06 band edges through the electrostatic potential in that middle, with spin–orbit coupling in the valence edge. It and the interface energy are means of the cell's two interfaces. The interface energy is against the bulk semiconductor and the strained contact, whose strain energy is the learned potential's, at the chemical potentials given, which are in the middle of any range that is left free, and against the pure element for any added atoms. That with no reservoir has each cell at the potentials that favour it least, of those that the two crystals allow. A relaxation has settled once its forces are under 0.12 eV/Å and the next step promises under 0.03 eV, or once they are under 0.35 eV/Å and two steps have gained under 0.03 eV.", "check_against_measurements": {"summary": "This method failed its comparison with measurements on such contacts. Against published barriers of 12 compound contacts on Si and Ge, half of them sputtered nitrides and most with one reading, it was 0.30 eV off (root mean square). The difference between two contacts was 0.36 eV off, which is worse than the 0.26 eV of predicting none, and had the right sign in only 7 of 18 pairs that differ by 0.2 eV or more. Three of the nitrides, including the worst miss, had an amorphous layer at the interface, which the calculation lacks, but it fails without them too. SiGe and interface energies are unchecked. So these values are this method's, and aren't known to be a real contact's.", "properties": {}}, "notes": ["every interface is clean and at 0 K; the search lets the outer 3 to 4 Å of each crystal mix, which for a reactive metal can take up most or all of the contact, as that may be only 11 Å thick", "the search is short and can miss the lowest arrangement, and the barriers have no image lowering or band bending", "the k-mesh is shifted to leave out the zone's centre, so states at a band's very edge aren't sampled; a negative barrier means that the Fermi level lies in the band, and its size is rough", "VASP supplied the band edges' small steps from the k-mesh to the true extrema, and the spin–orbit shift"], "caution": "Some of these results are doubtful; see the notes after them.", "electron_barrier_eV": 0.54, "hole_barrier_eV": 0.57, "hse06_band_gap_eV": 1.12, "interface_energy_J_per_m2": -0.71, "interface_energy_with_no_reservoir_J_per_m2": -0.26, "values_are": "means over the cells", "cells_without_a_result": 0, "barrier_standard_error_eV": 0.1, "barrier_standard_error_is": "from the 0.14 eV by which such a contact's cells usually scatter", "chemical_potentials_against_the_elements_eV": {"Si": 0.0, "Mg": -0.47, "Rh": -0.47}, "cells": [{"contact_face": "(100)", "contact_strains_percent": [-1.6, -1.6], "area_angstrom2": 74.0, "formula": "Mg32Rh44Si88", "electron_barrier_eV": 0.47, "hole_barrier_eV": 0.65, "interface_energy_J_per_m2": -0.74, "rough_electron_barriers_at_the_semiconductors_upper_and_lower_faces_from_the_field_in_its_middle_eV": [0.37, 0.57], "depth_of_the_deepest_atom_whose_bonding_differs_from_the_bulks_angstrom": 6.8, "k_mesh": [4, 4, 1], "largest_force_eV_per_angstrom": 0.063, "relaxation_settled": true, "thickest_mixed_layer_angstrom": 2.5, "contact_atoms": 76, "contact_atoms_over_3.6_angstrom_from_the_semiconductors": 41, "structure_from_the_learned_potential": {"lattice_angstrom": [[3.846, 7.693, 0.0], [-7.693, 3.846, 0.0], [4.253, 0.331, 37.44]], "species": ["Rh", "Rh", "Rh", "Rh", "Rh", "Rh", "Rh", "Rh", "Mg", "Mg", "Mg", "Mg", "Mg", "Mg", "Mg", "Mg", "Rh", "Rh", "Rh", "Rh", "Rh", "Rh", "Rh", "Rh", "Si", "Si", "Si", "Si", "Si", "Si", "Si", "Si", "Rh", "Rh", "Si", "Si", "Si", "Si", "Si", "Si", "Si", "Si", "Si", "Si", "Si", "Si", "Si", "Si", "Si", "Si", "Si", "Si", "Si", "Si", "Si", "Si", "Si", "Si", "Si", "Si", "Si", "Si", "Si", "Si", "Si", "Si", "Si", "Si", "Si", "Si", "Si", "Si", "Si", "Si", "Si", "Si", "Si", "Si", "Si", "Si", "Si", "Si", "Si", "Si", "Si", "Si", "Si", "Si", "Si", "Si", "Si", "Si", "Si", "Si", "Si", "Si", "Si", "Si", "Si", "Si", "Rh", "Si", "Si", "Si", "Si", "Si", "Si", "Si", "Rh", "Si", "Si", "Si", "Si", "Si", "Si", "Si", "Rh", "Rh", "Rh", "Rh", "Rh", "Rh", "Rh", "Rh", "Mg", "Mg", "Mg", "Mg", "Mg", "Mg", "Mg", "Mg", "Rh", "Rh", "Rh", "Rh", "Rh", "Rh", "Rh", "Rh", "Mg", "Mg", "Mg", "Mg", "Mg", "Mg", "Mg", "Mg", "Rh", "Rh", "Rh", "Rh", "Rh", "Rh", "Rh", "Rh", "Mg", "Mg", "Mg", "Mg", "Mg", "Mg", "Mg", "Mg"], "cartesian_positions_angstrom": [[-1.71, 3.706, -17.153], [-3.634, 9.449, -17.144], [1.165, 4.653, -17.127], [-2.672, 6.561, -17.114], [-4.594, 2.738, -17.117], [-0.768, 0.828, -17.11], [0.218, 7.527, -17.086], [-5.555, 5.636, -17.054], [-6.542, 3.678, -15.653], [-1.726, 8.489, -15.636], [2.163, 6.541, -15.625], [-2.682, 1.824, -15.612], [0.174, 2.787, -15.585], [-3.599, 4.643, -15.574], [-4.579, 7.572, -15.576], [-0.761, 5.577, -15.561], [-5.585, 5.654, -13.94], [0.256, 7.52, -13.91], [-0.811, 0.886, -13.852], [-4.614, 2.714, -13.779], [-3.579, 9.422, -13.732], [-2.663, 6.534, -13.658], [1.197, 4.609, -13.575], [-1.74, 3.731, -13.402], [-6.566, 3.82, -12.851], [-1.606, 8.37, -12.766], [2.128, 6.644, -12.728], [-3.744, 4.676, -12.594], [-2.762, 1.688, -12.571], [-0.622, 5.725, -12.472], [0.223, 2.616, -12.465], [-4.656, 7.4, -12.438], [-5.476, 5.287, -11.184], [-2.143, 9.943, -11.153], [3.302, 7.063, -10.736], [0.101, 8.89, -10.375], [-3.854, 8.508, -10.396], [-0.072, 6.406, -10.227], [-0.103, 1.68, -10.216], [-3.783, 6.229, -9.904], [1.909, 5.794, -9.04], [-2.01, 1.902, -8.861], [-1.798, 9.591, -8.851], [-1.834, 5.812, -8.786], [-5.842, 5.718, -8.788], [1.879, 3.888, -7.556], [-1.935, 3.835, -7.512], [1.958, 7.662, -7.502], [-5.736, 3.804, -7.454], [-1.912, 7.716, -7.437], [0.031, 7.69, -6.113], [-3.826, 3.848, -6.107], [-3.885, 7.71, -6.145], [-7.676, 3.829, -6.117], [-0.014, 3.85, -6.138], [0.0, 9.616, -4.76], [-3.846, 5.77, -4.76], [-3.846, 9.616, -4.76], [0.0, 1.923, -4.76], [0.0, 5.77, -4.76], [1.923, 5.77, -3.4], [-1.923, 1.923, -3.4], [-1.923, 5.77, -3.4], [-1.923, 9.616, -3.4], [-5.77, 5.77, -3.4], [1.923, 7.693, -2.04], [-1.923, 3.846, -2.04], [-1.923, 7.693, -2.04], [-5.77, 3.846, -2.04], [-5.77, 7.693, -2.04], [-3.846, 7.693, -0.68], [-7.693, 3.846, -0.68], [0.0, 3.846, -0.68], [0.0, 7.693, -0.68], [-3.846, 3.846, -0.68], [-3.846, 9.616, 0.68], [0.0, 1.923, 0.68], [0.0, 5.77, 0.68], [0.0, 9.616, 0.68], [-3.846, 5.77, 0.68], [-1.923, 5.77, 2.04], [-1.923, 9.616, 2.04], [-5.77, 5.77, 2.04], [1.923, 5.77, 2.04], [-1.923, 1.923, 2.04], [-1.923, 7.693, 3.4], [-5.77, 3.846, 3.4], [-5.77, 7.693, 3.4], [1.923, 7.693, 3.4], [-1.923, 3.846, 3.4], [0.0, 3.846, 4.76], [0.0, 7.693, 4.76], [-3.846, 3.846, 4.76], [-3.846, 7.693, 4.76], [-3.846, 11.539, 4.76], [-0.011, 5.776, 6.186], [0.069, 9.607, 6.093], [-3.813, 5.662, 6.179], [-3.746, 10.028, 6.524], [-0.046, 1.976, 6.079], [-3.547, 7.838, 7.21], [-5.81, 5.917, 7.366], [1.716, 4.76, 7.472], [-1.902, 2.061, 7.511], [-1.931, 5.899, 7.668], [-1.579, 9.165, 7.661], [-6.54, 3.722, 8.18], [1.433, 7.397, 8.132], [-4.46, 9.829, 8.857], [-2.257, 3.69, 9.344], [-0.507, 8.002, 9.574], [0.798, 4.86, 9.641], [-3.37, 7.164, 9.557], [-5.038, 2.876, 9.749], [-1.291, 1.12, 9.784], [-5.975, 6.076, 9.706], [-1.399, 5.809, 10.08], [-6.94, 4.08, 10.555], [1.361, 6.96, 10.66], [-4.078, 4.941, 10.583], [-0.31, 3.04, 10.728], [-2.312, 8.81, 10.922], [-3.214, 2.079, 10.915], [-5.12, 7.871, 10.962], [-4.218, 9.883, 12.51], [-2.242, 4.063, 12.527], [-0.381, 7.83, 12.577], [0.568, 5.012, 12.556], [-3.191, 6.833, 12.558], [-1.279, 1.12, 12.603], [-6.091, 5.914, 12.582], [-5.155, 3.106, 12.601], [-5.141, 7.884, 14.038], [-2.294, 8.829, 14.06], [-3.224, 2.109, 14.068], [1.558, 6.905, 14.084], [-0.346, 3.074, 14.082], [-4.163, 4.981, 14.122], [-7.071, 4.024, 14.114], [-1.314, 5.933, 14.149], [-5.143, 3.044, 15.656], [-0.352, 7.896, 15.65], [-1.317, 1.148, 15.653], [-4.2, 9.784, 15.645], [-3.246, 6.931, 15.659], [-2.267, 4.0, 15.672], [0.637, 4.972, 15.656], [-6.108, 5.972, 15.646], [-4.193, 4.989, 17.201], [-3.228, 2.098, 17.232], [-0.344, 3.062, 17.216], [-7.073, 4.026, 17.182], [-2.271, 8.834, 17.214], [-1.306, 5.95, 17.195], [1.574, 6.909, 17.197], [-5.153, 7.874, 17.224], [-5.16, 3.075, 18.755], [-0.349, 7.855, 18.759], [-1.29, 1.127, 18.757], [-4.187, 9.815, 18.751], [-3.216, 6.899, 18.758], [-2.268, 4.047, 18.765], [0.597, 4.998, 18.758], [-6.122, 5.936, 18.754]]}, "structure_relaxed_in_r2scan": {"lattice_angstrom": [[3.846, 7.693, 0.0], [-7.693, 3.846, 0.0], [4.242, 0.357, 37.443]], "species": ["Rh", "Rh", "Rh", "Rh", "Rh", "Rh", "Rh", "Rh", "Mg", "Mg", "Mg", "Mg", "Mg", "Mg", "Mg", "Mg", "Rh", "Rh", "Rh", "Rh", "Rh", "Rh", "Rh", "Rh", "Si", "Si", "Si", "Si", "Si", "Si", "Si", "Si", "Rh", "Rh", "Si", "Si", "Si", "Si", "Si", "Si", "Si", "Si", "Si", "Si", "Si", "Si", "Si", "Si", "Si", "Si", "Si", "Si", "Si", "Si", "Si", "Si", "Si", "Si", "Si", "Si", "Si", "Si", "Si", "Si", "Si", "Si", "Si", "Si", "Si", "Si", "Si", "Si", "Si", "Si", "Si", "Si", "Si", "Si", "Si", "Si", "Si", "Si", "Si", "Si", "Si", "Si", "Si", "Si", "Si", "Si", "Si", "Si", "Si", "Si", "Si", "Si", "Si", "Si", "Si", "Si", "Rh", "Si", "Si", "Si", "Si", "Si", "Si", "Si", "Rh", "Si", "Si", "Si", "Si", "Si", "Si", "Si", "Rh", "Rh", "Rh", "Rh", "Rh", "Rh", "Rh", "Rh", "Mg", "Mg", "Mg", "Mg", "Mg", "Mg", "Mg", "Mg", "Rh", "Rh", "Rh", "Rh", "Rh", "Rh", "Rh", "Rh", "Mg", "Mg", "Mg", "Mg", "Mg", "Mg", "Mg", "Mg", "Rh", "Rh", "Rh", "Rh", "Rh", "Rh", "Rh", "Rh", "Mg", "Mg", "Mg", "Mg", "Mg", "Mg", "Mg", "Mg"], "cartesian_positions_angstrom": [[-1.694, 3.681, -17.136], [-3.624, 9.44, -17.146], [1.172, 4.624, -17.086], [-2.656, 6.542, -17.093], [-4.57, 2.71, -17.098], [-0.751, 0.798, -17.103], [0.226, 7.511, -17.054], [-5.545, 5.623, -17.047], [-6.527, 3.663, -15.623], [-1.728, 8.482, -15.604], [2.18, 6.537, -15.583], [-2.639, 1.785, -15.563], [0.174, 2.724, -15.544], [-3.592, 4.619, -15.562], [-4.553, 7.565, -15.562], [-0.753, 5.553, -15.531], [-5.539, 5.675, -13.933], [0.232, 7.516, -13.89], [-0.776, 0.796, -13.657], [-4.574, 2.696, -13.785], [-3.61, 9.42, -13.697], [-2.659, 6.511, -13.656], [1.198, 4.58, -13.621], [-1.715, 3.688, -13.395], [-6.409, 3.828, -12.868], [-1.627, 8.348, -12.746], [2.003, 6.546, -12.686], [-3.714, 4.657, -12.585], [-2.789, 1.662, -12.525], [-0.614, 5.701, -12.443], [0.278, 2.684, -12.43], [-4.626, 7.445, -12.39], [-5.425, 5.432, -11.2], [-2.061, 9.953, -11.163], [3.48, 7.398, -11.109], [0.092, 8.861, -10.341], [-3.876, 8.705, -10.24], [-0.031, 6.385, -10.218], [-0.085, 1.848, -10.184], [-3.79, 6.389, -9.865], [1.927, 5.71, -9.004], [-2.014, 1.919, -8.848], [-1.834, 9.591, -8.843], [-1.83, 5.81, -8.8], [-5.833, 5.736, -8.766], [1.849, 3.872, -7.497], [-1.957, 3.843, -7.499], [1.991, 7.64, -7.545], [-5.766, 3.808, -7.461], [-1.907, 7.706, -7.437], [0.052, 7.688, -6.136], [-3.848, 3.851, -6.111], [-3.882, 7.707, -6.138], [-7.688, 3.833, -6.112], [-0.042, 3.842, -6.113], [0.0, 9.616, -4.76], [-3.846, 5.77, -4.76], [-3.846, 9.616, -4.76], [0.0, 1.923, -4.76], [0.0, 5.77, -4.76], [1.923, 5.77, -3.4], [-1.923, 1.923, -3.4], [-1.923, 5.77, -3.4], [-1.923, 9.616, -3.4], [-5.77, 5.77, -3.4], [1.923, 7.693, -2.04], [-1.923, 3.846, -2.04], [-1.923, 7.693, -2.04], [-5.77, 3.846, -2.04], [-5.77, 7.693, -2.04], [-3.846, 7.693, -0.68], [-7.693, 3.846, -0.68], [0.0, 3.846, -0.68], [0.0, 7.693, -0.68], [-3.846, 3.846, -0.68], [-3.846, 9.616, 0.68], [0.0, 1.923, 0.68], [0.0, 5.77, 0.68], [0.0, 9.616, 0.68], [-3.846, 5.77, 0.68], [-1.923, 5.77, 2.04], [-1.923, 9.616, 2.04], [-5.77, 5.77, 2.04], [1.923, 5.77, 2.04], [-1.923, 1.923, 2.04], [-1.923, 7.693, 3.4], [-5.77, 3.846, 3.4], [-5.77, 7.693, 3.4], [1.923, 7.693, 3.4], [-1.923, 3.846, 3.4], [0.0, 3.846, 4.76], [0.0, 7.693, 4.76], [-3.846, 3.846, 4.76], [-3.846, 7.693, 4.76], [-3.846, 11.539, 4.76], [-0.012, 5.768, 6.186], [0.088, 9.616, 6.084], [-3.853, 5.656, 6.18], [-3.79, 9.917, 6.438], [-0.056, 1.968, 6.061], [-3.468, 7.758, 7.217], [-5.851, 5.832, 7.372], [1.72, 4.706, 7.422], [-1.891, 2.081, 7.508], [-1.904, 5.873, 7.693], [-1.556, 9.125, 7.634], [-6.551, 3.634, 8.155], [1.489, 7.376, 8.153], [-4.435, 9.784, 8.774], [-2.264, 3.728, 9.301], [-0.51, 8.004, 9.574], [0.82, 4.871, 9.619], [-3.343, 7.163, 9.566], [-5.041, 2.877, 9.725], [-1.261, 1.199, 9.755], [-6.004, 6.028, 9.714], [-1.378, 5.804, 10.128], [-6.98, 4.044, 10.584], [1.416, 7.024, 10.632], [-4.097, 4.93, 10.61], [-0.306, 3.082, 10.742], [-2.314, 8.837, 10.915], [-3.206, 2.109, 10.867], [-5.119, 7.841, 10.925], [-4.235, 9.866, 12.502], [-2.238, 4.063, 12.524], [-0.364, 7.851, 12.552], [0.586, 5.029, 12.538], [-3.19, 6.849, 12.556], [-1.279, 1.129, 12.586], [-6.1, 5.914, 12.574], [-5.151, 3.11, 12.589], [-5.146, 7.883, 14.049], [-2.29, 8.842, 14.062], [-3.22, 2.117, 14.063], [1.56, 6.916, 14.094], [-0.337, 3.088, 14.084], [-4.157, 4.989, 14.122], [-7.074, 4.02, 14.122], [-1.305, 5.943, 14.145], [-5.135, 3.05, 15.658], [-0.348, 7.908, 15.649], [-1.318, 1.165, 15.655], [-4.2, 9.78, 15.65], [-3.244, 6.939, 15.659], [-2.263, 3.998, 15.675], [0.641, 4.979, 15.659], [-6.105, 5.972, 15.646], [-4.189, 4.991, 17.22], [-3.227, 2.103, 17.264], [-0.333, 3.068, 17.236], [-7.075, 4.032, 17.182], [-2.269, 8.839, 17.22], [-1.302, 5.957, 17.2], [1.577, 6.922, 17.207], [-5.155, 7.876, 17.236], [-5.175, 3.074, 18.784], [-0.351, 7.859, 18.786], [-1.283, 1.13, 18.784], [-4.18, 9.82, 18.779], [-3.212, 6.908, 18.782], [-2.252, 4.054, 18.787], [0.602, 5.006, 18.786], [-6.119, 5.934, 18.782]]}}, {"contact_face": "(111)", "contact_strains_percent": [5.6, 1.6], "area_angstrom2": 88.8, "formula": "Mg36Rh43Si107", "electron_barrier_eV": 0.62, "hole_barrier_eV": 0.5, "interface_energy_J_per_m2": -0.68, "rough_electron_barriers_at_the_semiconductors_upper_and_lower_faces_from_the_field_in_its_middle_eV": [0.5, 0.74], "k_mesh": [4, 2, 1], "largest_force_eV_per_angstrom": 0.092, "relaxation_settled": true, "thickest_mixed_layer_angstrom": 1.6, "contact_atoms": 79, "contact_atoms_over_3.6_angstrom_from_the_semiconductors": 45, "structure_from_the_learned_potential": {"lattice_angstrom": [[-7.693, 0.0, 0.0], [-3.846, -11.539, 0.0], [-3.264, -2.588, 37.489]], "species": ["Mg", "Mg", "Mg", "Mg", "Mg", "Rh", "Rh", "Rh", "Rh", "Rh", "Mg", "Mg", "Mg", "Mg", "Mg", "Rh", "Rh", "Rh", "Rh", "Rh", "Si", "Si", "Si", "Si", "Si", "Rh", "Rh", "Si", "Si", "Si", "Si", "Si", "Si", "Si", "Si", "Si", "Si", "Si", "Si", "Si", "Si", "Si", "Si", "Si", "Si", "Si", "Si", "Si", "Si", "Si", "Si", "Si", "Si", "Si", "Si", "Si", "Si", "Si", "Si", "Si", "Si", "Si", "Si", "Si", "Si", "Si", "Si", "Si", "Si", "Si", "Si", "Si", "Si", "Si", "Si", "Si", "Si", "Si", "Si", "Si", "Si", "Si", "Si", "Si", "Si", "Si", "Si", "Si", "Si", "Si", "Si", "Si", "Si", "Si", "Si", "Si", "Si", "Si", "Si", "Si", "Si", "Si", "Si", "Si", "Si", "Si", "Si", "Si", "Si", "Si", "Si", "Si", "Si", "Si", "Si", "Si", "Si", "Si", "Si", "Si", "Si", "Si", "Si", "Mg", "Si", "Rh", "Si", "Si", "Si", "Si", "Si", "Rh", "Rh", "Rh", "Rh", "Rh", "Mg", "Mg", "Mg", "Mg", "Mg", "Rh", "Rh", "Rh", "Rh", "Rh", "Mg", "Mg", "Mg", "Mg", "Mg", "Rh", "Rh", "Rh", "Rh", "Rh", "Mg", "Mg", "Mg", "Mg", "Mg", "Rh", "Rh", "Rh", "Rh", "Rh", "Mg", "Mg", "Mg", "Mg", "Mg", "Rh", "Rh", "Rh", "Rh", "Rh", "Mg", "Mg", "Mg", "Mg", "Mg", "Rh", "Rh", "Rh", "Rh", "Rh"], "cartesian_positions_angstrom": [[-7.303, -2.298, -15.261], [-3.426, -9.185, -15.19], [-3.472, 0.02, -15.209], [-3.415, -4.611, -15.15], [-7.248, -6.909, -15.107], [-4.772, -2.308, -14.336], [-8.544, -9.211, -14.281], [-4.755, -11.482, -14.301], [-4.675, -6.925, -14.162], [-8.511, -4.586, -14.173], [-2.172, -2.244, -13.683], [-9.84, -11.507, -13.562], [-5.992, -9.336, -13.336], [-9.806, -6.789, -13.265], [-5.976, -4.707, -13.26], [-3.323, -9.116, -12.449], [-7.153, -2.333, -12.47], [-3.366, -4.367, -12.36], [-7.149, -7.15, -12.326], [-3.571, 0.02, -12.191], [-8.603, -9.055, -12.028], [-4.671, -2.38, -12.076], [-0.874, -0.236, -12.049], [-4.745, -7.24, -11.887], [-8.646, -4.216, -11.889], [-2.033, -2.161, -11.094], [-10.268, -11.48, -11.007], [-7.714, -5.887, -10.425], [-3.871, -5.582, -10.4], [-3.838, -9.631, -10.262], [-7.577, -1.812, -10.195], [-7.687, -10.207, -10.122], [-3.918, -1.133, -10.027], [-9.637, -5.847, -8.993], [-5.799, -5.656, -8.992], [-5.755, -9.616, -8.896], [-9.633, -9.721, -8.844], [-5.754, -1.855, -8.749], [-1.89, -1.898, -8.746], [-5.78, -7.626, -7.597], [-9.614, -7.701, -7.54], [-1.923, -3.918, -7.535], [-5.754, -3.857, -7.486], [-5.725, -11.496, -7.452], [-9.647, -11.524, -7.36], [-7.684, -7.688, -6.165], [-7.696, -3.85, -6.14], [-3.86, -7.695, -6.173], [-3.83, -3.859, -6.132], [-3.825, 0.006, -6.099], [-0.014, 0.006, -6.053], [-7.693, -5.77, -4.76], [-7.693, -1.923, -4.76], [-3.846, -5.77, -4.76], [-3.846, -1.923, -4.76], [-7.693, -9.616, -4.76], [-3.846, -9.616, -4.76], [-5.77, -9.616, -3.4], [-5.77, -5.77, -3.4], [-9.616, -9.616, -3.4], [-1.923, -5.77, -3.4], [-1.923, -1.923, -3.4], [-5.77, -1.923, -3.4], [-5.77, -7.693, -2.04], [-5.77, -3.846, -2.04], [-9.616, -7.693, -2.04], [-1.923, -3.846, -2.04], [-1.923, 0.0, -2.04], [-5.77, 0.0, -2.04], [0.0, 0.0, -0.68], [-3.846, -7.693, -0.68], [-3.846, 0.0, -0.68], [-7.693, -7.693, -0.68], [-7.693, -3.846, -0.68], [-3.846, -3.846, -0.68], [-3.846, -9.616, 0.68], [-3.846, -5.77, 0.68], [-7.693, -9.616, 0.68], [-7.693, -5.77, 0.68], [-7.693, -1.923, 0.68], [-3.846, -1.923, 0.68], [-5.77, -1.923, 2.04], [-9.616, -9.616, 2.04], [-1.923, -1.923, 2.04], [-5.77, -9.616, 2.04], [-5.77, -5.77, 2.04], [-1.923, -5.77, 2.04], [-5.77, 0.0, 3.4], [-9.616, -7.693, 3.4], [-1.923, 0.0, 3.4], [-5.77, -7.693, 3.4], [-5.77, -3.846, 3.4], [-1.923, -3.846, 3.4], [-3.846, -3.846, 4.76], [-3.846, 0.0, 4.76], [-7.693, -3.846, 4.76], [0.0, 0.0, 4.76], [-3.846, -7.693, 4.76], [-7.693, -7.693, 4.76], [-3.848, -1.916, 6.148], [-7.737, -9.616, 6.074], [-7.673, -1.918, 6.155], [-3.841, -9.615, 6.058], [-3.849, -5.781, 6.148], [-7.686, -5.776, 6.176], [-5.782, -9.574, 7.324], [-9.651, -9.619, 7.434], [-1.918, -1.883, 7.528], [-9.633, -5.798, 7.552], [-5.75, -1.949, 7.552], [-5.747, -5.81, 7.561], [-5.763, -11.364, 8.789], [-9.658, -11.488, 8.826], [-5.787, -7.819, 8.844], [-1.919, -3.826, 8.914], [-5.645, -3.898, 8.933], [-9.721, -7.774, 8.904], [-7.642, -10.796, 10.14], [-7.73, -8.238, 10.159], [-3.963, -10.84, 10.289], [-7.563, -3.915, 10.281], [-3.941, -8.264, 10.279], [-3.798, -3.706, 10.462], [-1.641, -1.837, 10.668], [-8.553, -6.034, 10.755], [-5.738, -0.18, 11.159], [-2.965, -5.466, 11.866], [-6.68, -2.293, 12.043], [-6.582, -7.121, 12.161], [-10.506, -9.631, 12.199], [-2.997, -0.227, 12.254], [-7.981, -9.479, 12.217], [-4.175, -2.33, 12.356], [-0.48, -0.288, 12.499], [-4.178, -7.412, 12.463], [-7.799, -4.869, 12.561], [-5.337, -4.823, 13.404], [-5.47, -9.541, 13.551], [-9.217, -7.243, 13.535], [-1.611, -2.618, 13.557], [-5.448, -0.228, 13.755], [-2.834, -4.931, 14.142], [-6.716, -2.574, 14.313], [-6.68, -7.203, 14.405], [-10.565, -9.475, 14.44], [-2.848, -0.253, 14.482], [-4.146, -2.592, 15.236], [-4.115, -7.176, 15.288], [-7.99, -4.888, 15.276], [-7.974, -9.488, 15.33], [-0.285, -0.275, 15.33], [-5.405, -0.254, 16.257], [-5.401, -9.49, 16.174], [-9.244, -7.205, 16.159], [-5.418, -4.889, 16.056], [-1.579, -2.573, 16.136], [-2.863, -4.885, 16.973], [-6.703, -2.581, 17.044], [-2.843, -0.25, 17.132], [-10.538, -9.49, 17.137], [-6.689, -7.194, 17.101], [-4.136, -2.569, 17.864], [-0.275, -0.265, 17.934], [-7.968, -9.492, 17.958], [-4.114, -7.182, 17.919], [-8.001, -4.885, 17.875], [-9.253, -7.192, 18.836], [-5.424, -4.876, 18.703], [-1.58, -2.575, 18.765], [-5.414, -0.261, 18.868], [-5.404, -9.485, 18.848], [-2.873, -4.884, 19.622], [-6.716, -2.58, 19.667], [-2.848, -0.256, 19.713], [-10.531, -9.49, 19.748], [-6.681, -7.176, 19.715], [-7.96, -9.483, 20.587], [-4.116, -7.195, 20.56], [-8.009, -4.885, 20.478], [-4.152, -2.566, 20.476], [-0.28, -0.257, 20.531], [-9.254, -7.2, 21.528], [-5.447, -4.866, 21.315], [-1.605, -2.563, 21.386], [-5.42, -0.262, 21.505], [-5.389, -9.487, 21.535]]}, "structure_relaxed_in_r2scan": {"lattice_angstrom": [[-7.693, 0.0, 0.0], [-3.846, -11.539, 0.0], [-3.218, -2.59, 37.479]], "species": ["Mg", "Mg", "Mg", "Mg", "Mg", "Rh", "Rh", "Rh", "Rh", "Rh", "Mg", "Mg", "Mg", "Mg", "Mg", "Rh", "Rh", "Rh", "Rh", "Rh", "Si", "Si", "Si", "Si", "Si", "Rh", "Rh", "Si", "Si", "Si", "Si", "Si", "Si", "Si", "Si", "Si", "Si", "Si", "Si", "Si", "Si", "Si", "Si", "Si", "Si", "Si", "Si", "Si", "Si", "Si", "Si", "Si", "Si", "Si", "Si", "Si", "Si", "Si", "Si", "Si", "Si", "Si", "Si", "Si", "Si", "Si", "Si", "Si", "Si", "Si", "Si", "Si", "Si", "Si", "Si", "Si", "Si", "Si", "Si", "Si", "Si", "Si", "Si", "Si", "Si", "Si", "Si", "Si", "Si", "Si", "Si", "Si", "Si", "Si", "Si", "Si", "Si", "Si", "Si", "Si", "Si", "Si", "Si", "Si", "Si", "Si", "Si", "Si", "Si", "Si", "Si", "Si", "Si", "Si", "Si", "Si", "Si", "Si", "Si", "Si", "Si", "Si", "Si", "Mg", "Si", "Rh", "Si", "Si", "Si", "Si", "Si", "Rh", "Rh", "Rh", "Rh", "Rh", "Mg", "Mg", "Mg", "Mg", "Mg", "Rh", "Rh", "Rh", "Rh", "Rh", "Mg", "Mg", "Mg", "Mg", "Mg", "Rh", "Rh", "Rh", "Rh", "Rh", "Mg", "Mg", "Mg", "Mg", "Mg", "Rh", "Rh", "Rh", "Rh", "Rh", "Mg", "Mg", "Mg", "Mg", "Mg", "Rh", "Rh", "Rh", "Rh", "Rh", "Mg", "Mg", "Mg", "Mg", "Mg", "Rh", "Rh", "Rh", "Rh", "Rh"], "cartesian_positions_angstrom": [[-7.339, -2.288, -15.245], [-3.446, -9.171, -15.178], [-3.493, 0.021, -15.192], [-3.438, -4.615, -15.115], [-7.265, -6.9, -15.078], [-4.791, -2.315, -14.337], [-8.556, -9.202, -14.285], [-4.735, -11.481, -14.3], [-4.696, -6.929, -14.132], [-8.526, -4.586, -14.16], [-2.187, -2.222, -13.668], [-9.843, -11.502, -13.575], [-5.996, -9.354, -13.33], [-9.83, -6.785, -13.237], [-5.994, -4.711, -13.219], [-3.336, -9.127, -12.45], [-7.165, -2.302, -12.467], [-3.383, -4.328, -12.348], [-7.169, -7.202, -12.322], [-3.618, 0.038, -12.223], [-8.62, -9.093, -12.033], [-4.673, -2.338, -12.08], [-0.864, -0.224, -12.048], [-4.763, -7.266, -11.852], [-8.664, -4.187, -11.879], [-2.011, -2.124, -11.084], [-10.223, -11.487, -11.023], [-7.694, -5.891, -10.439], [-3.864, -5.601, -10.4], [-3.834, -9.658, -10.268], [-7.572, -1.791, -10.17], [-7.688, -10.228, -10.1], [-3.891, -1.127, -10.001], [-9.624, -5.844, -9.01], [-5.793, -5.655, -9.002], [-5.744, -9.618, -8.9], [-9.632, -9.706, -8.822], [-5.735, -1.872, -8.737], [-1.878, -1.913, -8.735], [-5.776, -7.62, -7.602], [-9.613, -7.69, -7.538], [-1.915, -3.934, -7.537], [-5.752, -3.868, -7.48], [-5.73, -11.499, -7.453], [-9.65, -11.527, -7.356], [-7.68, -7.686, -6.168], [-7.696, -3.849, -6.14], [-3.863, -7.696, -6.175], [-3.822, -3.862, -6.133], [-3.825, 0.007, -6.1], [-0.02, 0.004, -6.05], [-7.693, -5.77, -4.76], [-7.693, -1.923, -4.76], [-3.846, -5.77, -4.76], [-3.846, -1.923, -4.76], [-7.693, -9.616, -4.76], [-3.846, -9.616, -4.76], [-5.77, -9.616, -3.4], [-5.77, -5.77, -3.4], [-9.616, -9.616, -3.4], [-1.923, -5.77, -3.4], [-1.923, -1.923, -3.4], [-5.77, -1.923, -3.4], [-5.77, -7.693, -2.04], [-5.77, -3.846, -2.04], [-9.616, -7.693, -2.04], [-1.923, -3.846, -2.04], [-1.923, 0.0, -2.04], [-5.77, 0.0, -2.04], [0.0, 0.0, -0.68], [-3.846, -7.693, -0.68], [-3.846, 0.0, -0.68], [-7.693, -7.693, -0.68], [-7.693, -3.846, -0.68], [-3.846, -3.846, -0.68], [-3.846, -9.616, 0.68], [-3.846, -5.77, 0.68], [-7.693, -9.616, 0.68], [-7.693, -5.77, 0.68], [-7.693, -1.923, 0.68], [-3.846, -1.923, 0.68], [-5.77, -1.923, 2.04], [-9.616, -9.616, 2.04], [-1.923, -1.923, 2.04], [-5.77, -9.616, 2.04], [-5.77, -5.77, 2.04], [-1.923, -5.77, 2.04], [-5.77, 0.0, 3.4], [-9.616, -7.693, 3.4], [-1.923, 0.0, 3.4], [-5.77, -7.693, 3.4], [-5.77, -3.846, 3.4], [-1.923, -3.846, 3.4], [-3.846, -3.846, 4.76], [-3.846, 0.0, 4.76], [-7.693, -3.846, 4.76], [0.0, 0.0, 4.76], [-3.846, -7.693, 4.76], [-7.693, -7.693, 4.76], [-3.844, -1.917, 6.143], [-7.748, -9.616, 6.073], [-7.669, -1.915, 6.156], [-3.849, -9.616, 6.057], [-3.853, -5.783, 6.141], [-7.692, -5.773, 6.172], [-5.793, -9.563, 7.33], [-9.662, -9.628, 7.43], [-1.915, -1.892, 7.526], [-9.64, -5.794, 7.543], [-5.739, -1.949, 7.546], [-5.75, -5.8, 7.555], [-5.785, -11.355, 8.805], [-9.665, -11.499, 8.818], [-5.795, -7.796, 8.848], [-1.913, -3.833, 8.911], [-5.636, -3.891, 8.933], [-9.739, -7.782, 8.885], [-7.684, -10.814, 10.147], [-7.749, -8.212, 10.158], [-3.96, -10.836, 10.271], [-7.561, -3.89, 10.284], [-3.954, -8.286, 10.28], [-3.781, -3.724, 10.462], [-1.654, -1.816, 10.674], [-8.545, -5.993, 10.811], [-5.77, -0.192, 11.149], [-3.022, -5.528, 11.83], [-6.662, -2.285, 12.074], [-6.622, -7.135, 12.187], [-10.538, -9.653, 12.227], [-3.014, -0.201, 12.259], [-8.017, -9.466, 12.2], [-4.148, -2.327, 12.364], [-0.479, -0.281, 12.53], [-4.213, -7.441, 12.473], [-7.745, -4.826, 12.576], [-5.322, -4.834, 13.425], [-5.5, -9.552, 13.549], [-9.23, -7.237, 13.55], [-1.592, -2.608, 13.558], [-5.452, -0.229, 13.748], [-2.819, -4.911, 14.09], [-6.704, -2.576, 14.333], [-6.681, -7.192, 14.424], [-10.579, -9.466, 14.457], [-2.858, -0.276, 14.485], [-4.137, -2.604, 15.218], [-4.107, -7.161, 15.281], [-7.989, -4.878, 15.276], [-7.977, -9.494, 15.318], [-0.278, -0.274, 15.329], [-5.391, -0.263, 16.256], [-5.393, -9.485, 16.164], [-9.234, -7.2, 16.172], [-5.42, -4.893, 16.059], [-1.582, -2.576, 16.136], [-2.857, -4.887, 16.965], [-6.697, -2.584, 17.046], [-2.829, -0.241, 17.134], [-10.527, -9.498, 17.145], [-6.677, -7.199, 17.111], [-4.129, -2.571, 17.854], [-0.261, -0.277, 17.931], [-7.958, -9.485, 17.962], [-4.106, -7.186, 17.918], [-7.991, -4.893, 17.873], [-9.244, -7.192, 18.855], [-5.412, -4.872, 18.702], [-1.574, -2.579, 18.759], [-5.397, -0.262, 18.871], [-5.394, -9.485, 18.854], [-2.868, -4.878, 19.62], [-6.715, -2.576, 19.665], [-2.829, -0.257, 19.714], [-10.513, -9.499, 19.76], [-6.665, -7.155, 19.728], [-7.94, -9.473, 20.595], [-4.099, -7.198, 20.559], [-8.01, -4.875, 20.474], [-4.152, -2.565, 20.468], [-0.268, -0.258, 20.528], [-9.242, -7.189, 21.566], [-5.448, -4.873, 21.311], [-1.607, -2.558, 21.377], [-5.4, -0.259, 21.517], [-5.36, -9.478, 21.558]]}}], "notes_on_the_results": {"notes": ["in all of its cells the two crystals have mixed, so the interface isn't abrupt: the barrier there is that of the mixed layer found, and not of the contact's own crystal and face, and the interface energy includes the heat of that reaction, as far as this thin cell and short search let it go", "the search could add or remove atoms at the chemical potentials given, as if from a reservoir, and the interface energy includes what that gained; had the two crystals been their only source, with pure elements left over, the same cells would give −0.26 J/m², or less if those elements reacted in turn"]}, "run_times": ["structure search with the learned potential PET-MAD, 2 runs (164 to 186 atoms): 685 to 887 s each on 16 vCPUs (AMD EPYC).", "r²SCAN relaxation in our DFT code, 2 runs (164 to 186 atoms): 200 s each on 16 vCPUs (AMD EPYC, Intel Xeon).", "r²SCAN single point in our DFT code (164 atoms): 1,364 s on 16 vCPUs (Intel Xeon).", "r²SCAN single point in our DFT code (186 atoms): 117 s on 16 vCPUs (AMD EPYC)."]}